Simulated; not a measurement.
{"formula": "Tl2CeU3O12", "space_group": "R-3m", "property": "refractive index and optical absorption", "method": {"name": "r²SCAN by independent particles, moved to HSE06's gap, without excitons, local fields, phonons or spin–orbit coupling", "program": "dft", "known_error": "In our tests on 54 crystals with direct gaps over 1.2 eV, it missed the refractive index measured below the gap by 3% on average, while Abbe numbers were about a quarter too high, and absorption near the edge was often only half the measured."}, "notes": ["The onsets share the error of HSE06's gap. In our three tests on gaps that end in an empty f level, HSE06 without spin–orbit coupling lay 0 to 1.1 eV above the measured optical gap.", "Coordinates of k are in the reciprocal axes of the conventional cell.", "The remaining notes are on the crystal's structure and ground state.", "Where empty 5f levels set the gap, that in r²SCAN can be far narrower than a hybrid functional's, and we haven't tested it against measurement.", "With spin–orbit coupling a gap in r²SCAN is usually too narrow, so it needn't be nearer the real one than the gap without."], "caution": "Some of these results are doubtful; see the notes after them.", "structure": {"cell": {"a": 8.041, "c": 19.401}, "sites": [["Tl", "6c", 0, 0, 0.3173], ["Ce", "3a", 0, 0, 0], ["U", "9d", 0.5, 0, 0.5], ["O", "18h", 0.1188, 0.8812, 0.1894], ["O", "18h", 0.1325, 0.8675, 0.9337]], "relaxed_in": "r²SCAN", "starting_structure": "a calculated one from the Alexandria database"}, "values": {"refractive_index_at_long_wavelengths": 2.05, "electronic_permittivity": 4.19, "refractive_index_at_589_nm": 2.13, "refractive_index_at_589_nm_by_polarisation": {"across c": 2.11, "along c": 2.15}, "birefringence_at_long_wavelengths": 0.044, "birefringence_at_589_nm": 0.042, "abbe_number": 17, "onset_of_direct_absorption_at_1_per_μm_eV": 3.76, "onset_above_band_gap_eV": 0.24, "onset_of_direct_absorption_at_10_per_μm_eV": 4.0, "direct_absorption_at_589_nm_per_μm": 0, "efficiency_of_an_ideal_solar_cell_0.5_μm_thick_by_direct_absorption_percent": 0.4}, "ground_state": {"method": "r²SCAN", "program": "dft", "energy_above_hull_meV_per_atom": 72, "magnetic_order": "none"}, "notes_on_the_results": {"notes": ["Every transition is moved up by 1.50 eV, which makes the least direct gap 3.54 eV, as in HSE06. That is also its band gap, to within 0.02 eV.", "The transition across r²SCAN's least direct gap, at the zone-boundary point k = (0.5, 0, 0.5), is forbidden or nearly so: its Kane energy 2|p|²/m is under 0.01 eV. The first transition at that point whose mean Kane energy is 1 eV or more lies 2.34 eV higher.", "The polarisations' onsets lie close together: their spread, from where one reaches 1 per μm to where all do, is 0.03 eV.", "Up to 11 eV, the mean ε₂, smoothed by 0.1 eV, has peaks of 4.2 at 4.7 eV, 4.6 at 7.0 eV and 5.9 at 8.3 eV.", "With an empty 5f shell, the real absorption can begin far under HSE06's gap. UO₃'s begins about 1 eV under it (Wei et al., Chem. Sci. 16, 6744, 2025), and uranyl salts absorb from 2.5 eV (Skrodzki et al., Sci. Rep. 8, 11629, 2018), though our HSE06 gives UO₂F₂ a gap of 5.0 eV. If p, d or f levels of Tl and uranium form a band edge, spin–orbit coupling mixes them, which can brighten a weak or forbidden transition, though not one that parity forbids. r²SCAN misplaces the f levels of Ce and uranium, so the transitions from or to them are unreliable.", "Spin–orbit coupling, which is left out, narrows the least direct gap by 0.35 eV, and may move the onsets by as much. A solar cell's efficiency could be far from this one."]}, "run_times": {"this_property": ["HSE06 single point with band energies (18 atoms, 3×3×3 k-mesh, bands at 3 k-points): 75 s on 16 vCPUs (Intel Xeon).", "r²SCAN single point with independent-particle optics (18 atoms, 4×4×4 k-mesh, 194 bands, k·p interpolation between the k-points): 2.5 min on 4 vCPUs (AMD EPYC).", "r²SCAN single point with independent-particle optics (18 atoms, 4×4×4 k-mesh, 1 k-point for the optics, 77 empty bands): 43 s on 4 vCPUs (AMD EPYC).", "Together these used 33 vCPU-minutes."]}}